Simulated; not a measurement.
{"formula": "Rb2CoCl4", "space_group": "Pnma", "property": "phonon spectrum", "method": {"name": "harmonic phonons by finite displacements in r²SCAN+U+rVV10", "program": "Our DFT code for the forces and phonopy 4.13 for the interpolation, with our own scripts for the force constants and sums", "known_error": "In our tests of r²SCAN, 11 of 136 crystals with a measured structure had an imaginary mode, and in 7 crystals whose lowest mode was at 20i to 73i cm⁻¹, VASP's lay within 9 cm⁻¹ of it."}, "notes": ["Its magnetic state has less symmetry than its space group, as has any distortion that comes with it, which can split modes, and where it makes two kinds of one named point, the softer is listed.", "The LO–TO splitting is from Born charges and ε∞ found by perturbation theory in our DFT code with PBEsol+U, on the crystal as relaxed in PBEsol+U, with a U of 3.32 eV on Co, so the longitudinal modes and the highest frequency are less sure than the rest.", "The optical frequencies at Γ are without the shift of the longitudinal modes.", "The zone's boundary is listed only where a wave doubles the cell.", "The forces are those of its calculated ferrimagnetic order at 0 K.", "A negative frequency is an imaginary one.", "Wavevectors q are in the reciprocal axes of the conventional cell.", "The remaining notes are on the crystal's structure and ground state.", "In our tests on five chlorides and bromides, the gap in r²SCAN with a U was up to 1.5 eV too narrow.", "r²SCAN+U+rVV10 can choose the wrong magnetic order, or give one to a crystal that really has none."], "caution": "Some of these results are doubtful; see the notes after them.", "values": {"has_imaginary_modes": null, "highest_frequency_cm-1": 345, "optical_frequencies_at_gamma_cm-1": [13, 20, 25, 26, 27, 29, 30, 32, 35, 35, 38, 42, 42, 50, 51, 52, 53, 54, 54, 57, 59, 60, 61, 62, 67, 67, 71, 73, 73, 74, 74, 76, 79, 79, 85, 86, 90, 90, 91, 96, 97, 103, 103, 104, 105, 106, 107, 109, 115, 121, 122, 123, 126, 126, 126, 128, 128, 130, 135, 136, 137, 149, 149, 151, 152, 291, 292, 292, 293, 313, 317, 319, 320, 321, 321, 321, 326, 332, 333, 336, 337], "highest_longitudinal_frequency_at_gamma_cm-1": 345, "frequencies_at_zone_boundary_cm-1": {"q = (1/2, 0, 0)": [-4, -3, 25, 25, 26, 26, 36, 36, 36, 36, 38, 38, 44, 44, 45, 45, 52, 52, 55, 55, 56, 56, 60, 60, 63, 63, 63, 63, 70, 70, 73, 73, 75, 75, 77, 77, 79, 79, 82, 82, 90, 90, 94, 94, 98, 98, 104, 104, 107, 107, 111, 111, 121, 121, 125, 125, 127, 127, 130, 130, 133, 133, 134, 134, 152, 152, 158, 158, 292, 292, 294, 294, 315, 315, 320, 320, 321, 321, 324, 324, 336, 336, 342, 342], "q = (0, 0, 1/2)": [14, 14, 19, 19, 19, 19, 28, 28, 29, 29, 36, 36, 41, 41, 47, 47, 49, 49, 51, 51, 51, 51, 57, 57, 59, 59, 64, 64, 69, 69, 71, 71, 78, 78, 78, 78, 79, 79, 88, 88, 94, 94, 100, 100, 102, 102, 105, 105, 110, 110, 111, 111, 122, 122, 125, 125, 126, 126, 129, 129, 136, 136, 138, 138, 148, 148, 153, 153, 291, 291, 293, 293, 314, 314, 320, 320, 321, 321, 329, 329, 334, 334, 337, 337], "q = (0, 1/2, 0)": [18, 18, 26, 26, 31, 31, 38, 38, 41, 41, 44, 44, 46, 46, 47, 47, 51, 51, 55, 55, 58, 58, 59, 59, 64, 64, 66, 66, 71, 71, 73, 73, 77, 77, 85, 85, 88, 88, 90, 90, 93, 93, 97, 97, 97, 97, 101, 101, 117, 117, 119, 119, 120, 120, 121, 121, 126, 126, 130, 130, 136, 136, 138, 138, 144, 144, 144, 144, 290, 290, 290, 290, 312, 312, 313, 313, 326, 326, 328, 328, 334, 334, 344, 344], "q = (0, 1/2, 1/2)": [18, 18, 18, 18, 31, 31, 40, 40, 41, 41, 43, 43, 45, 45, 48, 48, 53, 53, 54, 54, 57, 57, 64, 64, 64, 64, 66, 66, 69, 69, 72, 72, 76, 76, 79, 79, 92, 92, 92, 92, 95, 95, 96, 96, 99, 99, 102, 102, 115, 115, 117, 117, 121, 121, 121, 121, 125, 125, 132, 132, 136, 136, 139, 139, 144, 144, 145, 145, 290, 290, 290, 290, 312, 312, 313, 313, 326, 326, 328, 328, 334, 334, 344, 344], "q = (1/2, 0, 1/2)": [20, 20, 23, 23, 26, 26, 34, 34, 36, 36, 37, 37, 46, 46, 47, 47, 49, 49, 52, 52, 55, 55, 62, 62, 63, 63, 68, 68, 71, 71, 73, 73, 74, 74, 75, 75, 78, 78, 83, 83, 88, 88, 88, 88, 102, 102, 103, 103, 105, 105, 111, 111, 126, 126, 126, 126, 128, 128, 130, 130, 132, 132, 132, 132, 153, 153, 156, 156, 292, 292, 294, 294, 317, 317, 321, 321, 321, 321, 323, 323, 337, 337, 340, 340], "q = (1/2, 1/2, 1/2)": [21, 21, 21, 21, 41, 41, 41, 41, 44, 44, 44, 44, 51, 51, 51, 51, 54, 54, 54, 54, 62, 62, 62, 62, 65, 65, 65, 65, 73, 73, 73, 73, 76, 76, 76, 76, 89, 89, 89, 89, 94, 94, 94, 94, 96, 96, 96, 96, 115, 115, 115, 115, 124, 124, 124, 124, 128, 128, 128, 128, 134, 134, 134, 134, 146, 146, 146, 146, 291, 291, 291, 291, 313, 313, 313, 313, 327, 327, 327, 327, 339, 339, 339, 339], "q = (1/2, 1/2, 0)": [27, 27, 27, 27, 40, 40, 40, 40, 44, 44, 44, 44, 47, 47, 48, 48, 56, 56, 56, 56, 61, 61, 61, 61, 65, 65, 65, 65, 72, 72, 72, 72, 80, 80, 80, 80, 88, 88, 88, 88, 93, 93, 93, 93, 96, 96, 96, 96, 114, 114, 114, 114, 123, 123, 123, 123, 130, 130, 130, 130, 134, 134, 134, 134, 145, 145, 145, 145, 291, 291, 291, 291, 313, 313, 313, 313, 327, 327, 327, 327, 339, 339, 339, 339]}, "dispersion_cm-1": {"(ζ, 0, 0)": {"ζ = 0": [0, 0, 0, 13, 20, 25, 26, 27, 29, 30, 33, 35, 35, 38, 42, 42, 50, 51, 52, 53, 54, 54, 57, 59, 61, 61, 62, 67, 67, 71, 73, 73, 74, 76, 76, 79, 79, 85, 86, 90, 91, 92, 96, 97, 103, 103, 104, 105, 107, 109, 115, 117, 121, 122, 123, 126, 126, 126, 128, 128, 130, 135, 137, 138, 149, 151, 152, 163, 291, 292, 292, 293, 313, 317, 319, 320, 321, 321, 321, 332, 333, 336, 337, 345], "ζ = 1/4*": [-4, 9, 14, 20, 27, 28, 29, 32, 33, 34, 38, 38, 39, 41, 44, 44, 47, 50, 50, 51, 53, 55, 59, 59, 63, 63, 64, 65, 68, 70, 70, 72, 75, 76, 76, 78, 80, 84, 85, 88, 90, 91, 93, 98, 100, 100, 104, 105, 107, 108, 112, 114, 120, 121, 126, 126, 127, 127, 129, 130, 130, 134, 134, 137, 151, 152, 154, 161, 291, 292, 293, 294, 313, 317, 320, 320, 321, 321, 321, 329, 335, 336, 338, 344], "ζ = 3/8*": [-6, 7, 20, 23, 27, 27, 34, 34, 35, 37, 39, 39, 43, 44, 46, 48, 48, 50, 51, 53, 53, 54, 58, 62, 63, 64, 64, 65, 69, 69, 71, 72, 74, 76, 77, 78, 79, 80, 82, 86, 90, 90, 94, 96, 98, 99, 104, 105, 106, 109, 110, 112, 120, 122, 125, 126, 126, 128, 129, 130, 132, 133, 133, 136, 152, 152, 156, 160, 291, 292, 294, 294, 314, 316, 320, 321, 321, 321, 322, 326, 335, 336, 340, 343], "ζ = 1/2": [-4, -3, 25, 25, 26, 26, 36, 36, 36, 36, 38, 38, 44, 44, 45, 45, 52, 52, 55, 55, 56, 56, 60, 60, 63, 63, 63, 63, 70, 70, 73, 73, 75, 75, 77, 77, 79, 79, 82, 82, 90, 90, 94, 94, 98, 98, 104, 104, 107, 107, 111, 111, 121, 121, 125, 125, 127, 127, 130, 130, 133, 133, 134, 134, 152, 152, 158, 158, 292, 292, 294, 294, 315, 315, 320, 320, 321, 321, 324, 324, 336, 336, 342, 342]}, "(0, ζ, 0)": {"ζ = 0": [0, 0, 0, 13, 20, 25, 27, 29, 30, 32, 32, 35, 35, 38, 42, 42, 50, 52, 53, 54, 54, 57, 59, 60, 61, 62, 62, 67, 67, 71, 73, 73, 74, 75, 79, 79, 85, 86, 89, 90, 91, 91, 96, 97, 103, 103, 104, 106, 107, 109, 110, 115, 121, 122, 123, 126, 126, 128, 128, 130, 134, 135, 136, 137, 149, 149, 151, 152, 291, 292, 292, 293, 313, 317, 319, 320, 321, 321, 326, 332, 333, 336, 337, 339], "ζ = 1/4*": [10, 17, 22, 26, 27, 28, 32, 32, 37, 37, 39, 41, 43, 43, 44, 48, 49, 52, 52, 54, 57, 58, 58, 60, 61, 61, 62, 70, 70, 72, 73, 74, 75, 78, 79, 81, 84, 86, 87, 89, 92, 93, 94, 98, 101, 101, 101, 101, 111, 113, 113, 117, 120, 122, 123, 125, 125, 130, 131, 132, 135, 135, 136, 136, 146, 146, 148, 149, 290, 291, 291, 292, 312, 314, 315, 317, 325, 326, 327, 328, 334, 334, 340, 343], "ζ = 1/2": [18, 18, 26, 26, 31, 31, 38, 38, 41, 41, 44, 44, 46, 46, 47, 47, 51, 51, 55, 55, 58, 58, 59, 59, 64, 64, 66, 66, 71, 71, 73, 73, 77, 77, 85, 85, 88, 88, 90, 90, 93, 93, 97, 97, 97, 97, 101, 101, 117, 117, 119, 119, 120, 120, 121, 121, 126, 126, 130, 130, 136, 136, 138, 138, 144, 144, 144, 144, 290, 290, 290, 290, 312, 312, 313, 313, 326, 326, 328, 328, 334, 334, 344, 344]}, "(0, 0, ζ)": {"ζ = 0": [0, 0, 0, 13, 20, 25, 26, 27, 30, 30, 32, 35, 35, 38, 42, 49, 50, 51, 52, 53, 54, 54, 57, 59, 60, 61, 62, 67, 67, 71, 73, 73, 74, 75, 76, 79, 82, 85, 86, 90, 91, 92, 96, 98, 103, 104, 105, 106, 107, 109, 114, 115, 121, 122, 123, 126, 126, 127, 128, 130, 135, 136, 137, 138, 149, 149, 151, 152, 291, 292, 292, 294, 313, 317, 320, 321, 321, 321, 326, 331, 332, 336, 336, 337], "ζ = 1/6*": [-3, 7, 12, 15, 20, 25, 26, 28, 28, 31, 32, 35, 36, 39, 42, 48, 49, 51, 52, 52, 53, 56, 56, 60, 60, 61, 64, 67, 67, 68, 71, 72, 73, 77, 78, 79, 80, 82, 89, 89, 91, 92, 96, 99, 103, 104, 105, 105, 107, 109, 113, 114, 121, 122, 123, 126, 126, 126, 128, 130, 135, 137, 137, 139, 149, 149, 152, 152, 291, 292, 292, 294, 313, 316, 320, 321, 321, 321, 326, 331, 332, 336, 337, 337], "ζ = 1/4*": [2, 10, 16, 17, 20, 23, 26, 26, 30, 31, 32, 35, 36, 40, 43, 48, 49, 50, 51, 51, 53, 55, 57, 60, 60, 61, 63, 66, 67, 67, 71, 72, 74, 77, 78, 79, 80, 82, 88, 88, 93, 93, 97, 99, 103, 104, 104, 105, 107, 109, 113, 114, 121, 123, 123, 126, 126, 126, 128, 130, 135, 137, 137, 139, 149, 149, 152, 153, 291, 292, 292, 294, 313, 316, 320, 321, 321, 321, 327, 330, 333, 335, 337, 337], "ζ = 1/2": [14, 14, 19, 19, 19, 19, 28, 28, 29, 29, 36, 36, 41, 41, 47, 47, 49, 49, 51, 51, 51, 51, 57, 57, 59, 59, 64, 64, 69, 69, 71, 71, 78, 78, 78, 78, 79, 79, 88, 88, 94, 94, 100, 100, 102, 102, 105, 105, 110, 110, 111, 111, 122, 122, 125, 125, 126, 126, 129, 129, 136, 136, 138, 138, 148, 148, 153, 153, 291, 291, 293, 293, 314, 314, 320, 320, 321, 321, 329, 329, 334, 334, 337, 337]}}, "density_of_states": {"bin_width_cm-1": 20, "percent_of_modes": [2, 9, 16, 15, 13, 7, 14, 5, 0, 0, 0, 0, 0, 0, 5, 4, 8, 1], "percent_imaginary": "<0.1"}, "mean_frequency_cm-1": null, "zero_point_energy_meV_per_atom": null, "vibrational_entropy_J_per_K_mol_atoms": null, "isochoric_heat_capacity_J_per_K_mol_atoms": null}, "structure": {"cell": {"a": 9.249, "b": 7.089, "c": 12.511}, "sites": [["Rb", "4c", 0.019, 0.25, 0.1742], ["Rb", "4c", 0.3724, 0.25, 0.9132], ["Co", "4c", 0.2747, 0.25, 0.5755], ["Cl", "4c", 0.1839, 0.25, 0.4068], ["Cl", "4c", 0.5186, 0.25, 0.5914], ["Cl", "8d", 0.1767, -0.0064, 0.6539]], "relaxed_in": "r²SCAN+U+rVV10 (U = 2.3 eV on Co)", "starting_structure": "a measured one from the Crystallography Open Database"}, "ground_state": {"method": "r²SCAN+U+rVV10", "program": "our DFT code", "energy_above_hull_meV_per_atom": 1, "magnetic_order": "ferrimagnetic", "kind_of_order_is_decided_in_this_method": false}, "notes_on_the_results": {"notes": ["The force constants are from frozen waves at 8 distinct wavevectors, on a superlattice that is at least 14 Å across. One more wave was calculated, where the interpolation was imaginary.", "It isn't settled whether any mode is imaginary. The lowest calculated mode is 6i cm⁻¹ at q = (1/3, 0, 0). That mode's stiffness is within the calculation's noise of zero. It has 85% of its kinetic energy on Cl and 12% on Rb. Cl moves furthest.", "The sums over the modes don't count as values, since they need every mode to be real, which is in doubt. With every imaginary mode taken as a real one of the same size, the sums over the zone give a mean frequency of 127 cm⁻¹, a zero-point energy of 23.6 meV per atom, and at 298 K an entropy of 44.9 and a heat capacity of 23.8 J/(K·mol of atoms). The lowest gap in the spectrum runs from 163 to 290 cm⁻¹.", "The dispersion's lines are in the reciprocal axes of the conventional cell, and run from Γ up to the wave that doubles the primitive cell. A point with * is interpolated, which is least sure for the lowest branches, and can make a real mode imaginary. At ζ = 0 the longitudinal modes have their shift for that direction. The moments make some equivalent directions unlike. Each line is only one of those, and its indices don't say which. Here the interpolation may well make the lowest modes too soft.", "The remaining notes are on the crystal's structure and ground state.", "An atom of Co has a shortest bond of 2.26 Å, against 2.08 in the starting structure.", "The magnetic order is undecided, since the lowest states are too close to rank with confidence.", "The gap depends on the order: in r²SCAN+U+rVV10 and on the same k-points, another state, with opposed spins and no net moment, has a gap that is 0.07 eV wider."]}, "run_times": {"this_property": ["Our DFT code, r²SCAN+U+rVV10 single point, 538 runs (spin-polarised): from 26 s (28 atoms, 16 k-points) to 2.5 min (84 atoms, 6 k-points) on 16 vCPUs (AMD EPYC), summing to 11 h.", "Our DFT code, PBEsol+U single point, 2 runs (28 atoms, 12 k-points, spin-polarised): 37 to 41 s each on 4 vCPUs (AMD EPYC).", "Our DFT code, PBEsol+U single point (28 atoms, 48 k-points, spin-polarised): 38 s on 16 vCPUs (AMD EPYC).", "Our DFT code, PBEsol+U search for the lowest filling of the orbitals (28 atoms, 4 k-points, spin-polarised, light settings): 88 s on 4 vCPUs (AMD EPYC).", "Our DFT code, PBEsol+U relaxation (28 atoms, 12 k-points, spin-polarised, 5 steps): 29 s on 16 vCPUs (AMD EPYC).", "Our DFT code, PBEsol+U single point with band energies, 3 runs (28 atoms, 48 k-points, spin-polarised): from 48 s (bands at 13 k-points) to 87 s (bands at 60 k-points) on 16 vCPUs (AMD EPYC), summing to 3.2 min.", "Our DFT code, PBEsol+U DFPT permittivity and Born charges with their ground state (28 atoms, 24 k-points, further k-points of its own for the field's response, spin-polarised): 4.5 min on 16 vCPUs (AMD EPYC).", "phonopy, phonon spectrum and thermal properties from given force constants (28 atoms): 6 s on 4 vCPUs (AMD EPYC).", "phonopy, phonon density of states from given force constants (28 atoms): 3 s on 4 vCPUs (AMD EPYC).", "phonopy, phonon dispersion from given force constants (28 atoms): 2 s on 4 vCPUs (AMD EPYC).", "Together these used 175 vCPU-hours."]}}